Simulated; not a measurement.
{"material": "amorphous Sn₅₃In₄₇ oxide", "family": "amorphous oxide semiconductors", "design": {"base": "In", "second": "Sn", "second_percent": 53, "third": null, "third_percent": 0, "fourth": null, "fourth_percent": 0}, "nominal_atomic_percent": {"In": 17.0, "O": 63.83, "Sn": 19.17}, "method": "One cell of this glass, which learned potentials quenched from the melt and DFT then relaxed. One cell's values scatter about the glass's. Springs kept the hot anions from pairing. So fast a quench leaves more disorder than a real glass has, and the composition may really crystallise or unmix. VASP then calculated the cells in r²SCAN+rVV10 at one k-point, without spin. A cell counts as relaxed if no force is over 0.15 eV/Å. A learned potential proposes how the ions follow a strain or a field, and directions in which it slides are pinned. That can leave one cell's modulus a fifth too high. The moduli are Voigt's averages, an upper bound. Neighbours are counted within 1.32 times the cation's usual distance to its three nearest anions, and their means are over the cations. The mean bond length averages each kind of bond's median. The formation energy is from the elements' crystals and molecules, whose runs had their own cutoff and k-meshes, with no correction. The electrons' responses are plain r²SCAN's. The spectrum is of independent electrons on a finer mesh, with the empty bands raised by HSE06's shift. Tauc's line is fitted where α is 30,000 to 200,000 per cm, and no gap is given where it ends well below the cells' lowest transitions. The index is at 633 nm, from ε∞ in a finite field, with that spectrum's dispersion.", "check_against_measurements": {"summary": "Against measurements on dense films and bulk glasses of oxides and oxynitrides, this method's mean error, and its root-mean-square error in a change, were: density 1% low and 5% (45 cases); Young's modulus 18% low and 21% (29 cases); index 1% high and 3% (34 cases); dielectric constant κ 3% low and 37% (76 cases); Tauc gap 13% low and 23% (31 cases, and 1 with no value). Over amorphous materials of all sorts, they were 1% high and 2% for 50 bond lengths, and 1% high and 13% for 53 coordination numbers. No formation energy or thermal conductivity was compared.", "properties": {"density": {"bar": "met", "least_change_taken_as_resolved": "12%"}, "Young's modulus": {"bar": "missed, with an error in a change of 21% (23% among films), against a bar of 11% and 64% for predicting no change", "least_change_taken_as_resolved": "26%"}, "refractive index": {"bar": "missed, with an error in a change of 4.1% among films, against a bar of 3.5% and 19% for predicting no change", "least_change_taken_as_resolved": "7%"}, "dielectric constant κ": {"bar": "missed, with an error in a change of 37% (45% among films), against a bar of 15% and 90% for predicting no change", "least_change_taken_as_resolved": "57%"}, "mean bond length": {"bar": "missed, with an error in a change of 2.7% among films, against a bar of 2% and 22% for predicting no change", "least_change_taken_as_resolved": "4%"}, "mean coordination number": {"bar": "missed, with an error in a change of 13% (15% among films), against a bar of 10% and 69% for predicting no change", "least_change_taken_as_resolved": "17%"}}}, "atoms_in_the_cell": {"In": 16, "O": 62, "Sn": 19}, "density_g_per_cm3": 6.62, "youngs_modulus_gpa": 119.683, "mean_coordination": 5.886, "mean_bond_length_angstrom": 2.118, "formation_energy_ev_per_atom": -1.768, "bulk_modulus_gpa": 98.951, "shear_modulus_gpa": 46.088, "failures": [], "structure_from_the_learned_potential": {"cubic_cell_side_angstrom": 10.856, "positions_angstrom": {"In": [[3.712, 3.139, 9.979], [5.556, 10.855, 1.05], [2.764, 8.606, 1.362], [0.268, 6.28, 3.492], [3.055, 4.349, 5.58], [3.08, 6.612, 8.796], [9.149, 5.744, 0.65], [9.541, 3.417, 3.269], [8.673, 8.571, 2.09], [7.018, 0.657, 8.517], [9.103, 4.604, 8.622], [8.906, 0.742, 0.452], [0.528, 8.016, 9.575], [3.464, 10.235, 8.113], [0.425, 0.378, 2.738], [3.371, 5.803, 1.799]], "O": [[1.118, 6.282, 8.343], [4.711, 5.554, 9.558], [9.513, 7.163, 9.762], [4.877, 3.282, 6.279], [0.223, 4.428, 2.173], [6.903, 10.356, 10.345], [5.584, 3.136, 9.111], [5.982, 0.554, 4.777], [10.031, 2.962, 7.653], [9.399, 9.604, 0.226], [1.943, 2.914, 6.756], [3.336, 0.308, 6.177], [9.956, 7.049, 1.969], [5.428, 3.063, 3.353], [4.774, 7.385, 1.251], [10.771, 2.004, 4.56], [2.723, 2.812, 4.138], [3.847, 8.913, 3.149], [9.528, 5.958, 7.069], [7.044, 4.353, 4.827], [0.247, 1.403, 10.142], [7.5, 5.072, 10.165], [4.288, 0.563, 2.712], [4.597, 5.845, 3.58], [1.52, 5.738, 5.195], [6.756, 9.362, 2.784], [8.836, 10.676, 5.456], [2.836, 1.283, 9.09], [8.529, 9.901, 8.175], [8.21, 2.079, 4.354], [9.398, 10.317, 2.918], [4.996, 2.161, 0.623], [7.53, 1.831, 6.866], [5.606, 4.864, 1.108], [1.989, 1.679, 1.36], [7.542, 7.504, 0.638], [1.718, 3.61, 9.712], [7.929, 2.059, 10.006], [5.218, 8.809, 5.215], [10.382, 7.811, 5.05], [2.986, 3.93, 1.17], [3.772, 10.161, 0.165], [0.358, 0.76, 6.922], [10.072, 4.235, 10.438], [1.956, 7.02, 2.539], [7.168, 6.696, 3.536], [6.53, 7.688, 9.022], [9.494, 5.186, 4.431], [3.564, 5.14, 7.393], [7.751, 7.974, 6.213], [2.254, 7.241, 10.644], [0.118, 8.537, 7.475], [7.464, 4.552, 7.369], [3.853, 8.204, 7.723], [1.119, 9.913, 1.254], [5.893, 6.324, 6.456], [1.704, 9.734, 9.238], [1.908, 10.835, 4.094], [5.567, 10.229, 7.743], [7.957, 4.093, 1.858], [10.162, 1.926, 1.719], [7.28, 1.017, 1.843]], "Sn": [[1.729, 1.435, 5.442], [0.941, 2.221, 8.362], [5.812, 8.256, 7.102], [6.005, 6.526, 10.696], [0.656, 3.207, 0.618], [9.454, 1.662, 6.152], [4.091, 10.412, 4.467], [7.666, 0.184, 3.674], [9.396, 9.078, 6.444], [5.503, 4.674, 7.68], [1.937, 0.23, 10.69], [6.713, 3.326, 0.133], [0.434, 6.717, 6.547], [5.462, 7.782, 3.444], [6.361, 4.841, 3.024], [8.126, 8.711, 9.79], [6.336, 2.493, 5.253], [3.731, 2.437, 2.397], [7.961, 5.907, 5.745]]}}, "structure_relaxed_by_dft": {"cubic_cell_side_angstrom": 10.845, "positions_angstrom": {"In": [[3.717, 3.145, 9.955], [5.555, 10.839, 1.054], [2.757, 8.604, 1.362], [0.278, 6.281, 3.496], [3.065, 4.354, 5.569], [3.071, 6.587, 8.79], [9.138, 5.724, 0.666], [9.54, 3.417, 3.271], [8.654, 8.547, 2.103], [6.99, 0.665, 8.516], [9.121, 4.664, 8.612], [8.932, 0.739, 0.445], [0.514, 8.01, 9.58], [3.464, 10.223, 8.106], [0.43, 0.372, 2.733], [3.358, 5.803, 1.77]], "O": [[1.099, 6.271, 8.342], [4.705, 5.524, 9.561], [9.488, 7.131, 9.74], [4.876, 3.27, 6.273], [0.234, 4.435, 2.172], [6.88, 10.324, 10.331], [5.599, 3.111, 9.094], [5.976, 0.549, 4.764], [10.019, 2.993, 7.641], [9.393, 9.574, 0.224], [1.942, 2.922, 6.745], [3.33, 0.311, 6.174], [9.948, 7.036, 1.973], [5.42, 3.06, 3.346], [4.782, 7.385, 1.25], [10.758, 2.011, 4.569], [2.724, 2.8, 4.134], [3.832, 8.913, 3.143], [9.53, 5.982, 7.037], [7.038, 4.349, 4.82], [0.238, 1.398, 10.124], [7.494, 5.058, 10.156], [4.284, 0.563, 2.709], [4.581, 5.832, 3.576], [1.535, 5.75, 5.196], [6.739, 9.354, 2.785], [8.84, 10.674, 5.448], [2.835, 1.289, 9.077], [8.508, 9.89, 8.167], [8.201, 2.081, 4.343], [9.395, 10.296, 2.915], [4.999, 2.151, 0.615], [7.52, 1.827, 6.864], [5.598, 4.854, 1.108], [1.992, 1.672, 1.352], [7.535, 7.488, 0.643], [1.716, 3.618, 9.701], [7.932, 2.041, 9.997], [5.195, 8.793, 5.214], [10.374, 7.831, 5.033], [2.976, 3.924, 1.162], [3.764, 10.151, 0.168], [0.348, 0.761, 6.928], [10.065, 4.225, 10.434], [1.965, 7.023, 2.558], [7.156, 6.696, 3.526], [6.51, 7.67, 9.009], [9.482, 5.188, 4.421], [3.555, 5.1, 7.411], [7.732, 7.97, 6.199], [2.254, 7.217, 10.645], [0.115, 8.546, 7.477], [7.476, 4.561, 7.363], [3.837, 8.186, 7.719], [1.102, 9.9, 1.237], [5.868, 6.307, 6.442], [1.701, 9.718, 9.222], [1.902, 10.811, 4.095], [5.558, 10.215, 7.728], [7.952, 4.084, 1.855], [10.161, 1.93, 1.728], [7.291, 1.015, 1.832]], "Sn": [[1.725, 1.434, 5.439], [0.935, 2.236, 8.352], [5.793, 8.238, 7.092], [6.001, 6.51, 10.685], [0.668, 3.21, 0.625], [9.439, 1.672, 6.154], [4.086, 10.405, 4.463], [7.666, 0.186, 3.663], [9.38, 9.072, 6.443], [5.511, 4.659, 7.67], [1.933, 0.23, 10.668], [6.723, 3.309, 0.137], [0.45, 6.738, 6.538], [5.439, 7.77, 3.444], [6.351, 4.839, 3.021], [8.107, 8.695, 9.781], [6.332, 2.488, 5.241], [3.729, 2.433, 2.387], [7.951, 5.907, 5.733]]}}, "run_times": ["melt and quench on the learned potential PET-MAD-S 1.6, 3 runs (97 atoms): 3,631 to 4,503 s each on 16 vCPUs (AMD EPYC, Intel Xeon).", "r²SCAN+rVV10 relaxation in VASP, 6 runs (97 to 102 atoms): 365 to 2,524 s each on 16 vCPUs (AMD EPYC, Intel Xeon).", "r²SCAN response to a field in VASP, 4 runs (97 to 102 atoms): 1,375 to 3,496 s each on 16 vCPUs (AMD EPYC, Intel Xeon).", "r²SCAN+rVV10 force constants in VASP, 4 runs (97 to 102 atoms): 746 to 1,271 s each on 16 vCPUs (AMD EPYC, Intel Xeon).", "r²SCAN+rVV10 elastic constants in VASP, 6 runs (97 to 102 atoms): 1,210 to 1,534 s each on 16 vCPUs (AMD EPYC, Intel Xeon).", "HSE06 levels in VASP, 4 runs (97 to 102 atoms): 204 to 294 s each on 16 vCPUs (AMD EPYC, Intel Xeon).", "r²SCAN optical spectrum in VASP, 4 runs (97 to 102 atoms): 1,239 to 1,884 s each on 16 vCPUs (AMD EPYC, Intel Xeon).", "melt and quench on the learned potential PET-MAD-S 1.6 (with VASP's single points, to correct its pressure), 3 runs (102 atoms): 2,752 to 5,753 s each on 16 vCPUs (AMD EPYC, Intel Xeon)."]}